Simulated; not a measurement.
{"formula": "ZnO", "space_group": "P6_3mc", "property": "sound speeds, the Debye temperature, and rough estimates of the thermal conductivity", "method": {"name": "Christoffel's equation for sound, starting from the crystal as relaxed in r²SCAN+D4", "program": "dft", "run_in": "r²SCAN+D4", "by_quantity": ["Debye temperature, longitudinal speed of sound, transverse speed of sound: r²SCAN+D4, from the elastic constants"], "in_general": "The elastic constants, from strained cells in the ground state's own method, give the speeds and the Debye temperature. Cahill's model gives the conductivity of a glass, and Slack's formula a rough one for the crystal, with no scattering calculated and the anharmonicity guessed from Poisson's ratio. In our test on 51 measured crystals, with r²SCAN's elastic constants, Slack's was typically off by a factor of 2.6, either way. The ground state's own program gives the stresses. Our own scripts fit the elastic constants to them, and apply the published formulas."}, "structure": {"cell": {"a": 3.227, "c": 5.193}, "sites": [["Zn", "2b", "1/3", "2/3", 0], ["O", "2b", "1/3", "2/3", 0.38]], "relaxed_in": "r²SCAN+D4", "starting_structure": "a measured one from the Crystallography Open Database"}, "values": {"longitudinal_sound_speed_of_a_polycrystal_in_km/s": 6.0, "shear_sound_speed_of_a_polycrystal_in_km/s": 2.67, "Debye_mean_of_the_sound_speeds_in_km/s": 3.01, "highest_sound_speed_in_any_direction_in_km/s": 6.2, "lowest_sound_speed_in_any_direction_in_km/s": 2.55, "acoustic_impedance_of_a_polycrystal_in_MRayl": 34.6, "Debye_temperature_from_the_elastic_constants_in_K": 394, "least_lattice_thermal_conductivity_at_300_K_by_Cahill's_model_in_W/(m_K)": 1.04, "lattice_thermal_conductivity_at_300_K_by_Slack's_formula_in_W/(m_K)": 3.9}, "notes_on_the_results": {"notes": ["Sound, from the elastic constants by the DFT code's r²SCAN+D4: in a polycrystal 6.00 km/s lengthwise and 2.67 in shear, from a bulk modulus of 153 GPa, a shear modulus of 41.1 GPa and a density of 5.77 g/cm³. Its acoustic impedance is 34.6 MRayl.", "The three waves' speeds in km/s are 6.06, 2.62 and 2.55 along a; 6.20, 2.55 and 2.55 along c. Over all directions they range from 2.55 to 6.20.", "Debye temperature: 394 K, from a mean speed of 3.01 km/s, which is over the single crystal's directions and weights the slowest waves most.", "Cahill's model gives 1.04 W/(m K) at 300 K for the conductivity that its lattice would have as a glass, which is roughly the least that it could have.", "Slack's formula gives 3.9 W/(m K) at 300 K, for 4 atoms in the primitive cell and a Grüneisen parameter of 2.37, which is only guessed from Poisson's ratio, 0.38. No scattering of phonons was calculated.", "A scan of these strained cells with the program dftd4 found no sharp step in D4."]}, "run_times": {"this_calculation": ["r²SCAN+D4 relaxation in a fixed cell for the elastic constants, 5 runs (4 atoms, 486 k-points): from 6 s (3 steps) to 69 s (4 steps) on 4 vCPUs, summing to 2.3 min.", "dftd4, D4 dispersion coefficients under strain (4 atoms): 1 s on 4 vCPUs (Intel Xeon).", "Together these used 9.3 vCPU-minutes."]}}